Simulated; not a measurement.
{"formula": "CdZr4(PO4)6", "space_group": "R-3", "property": "infrared spectrum", "method": {"name": "r²SCAN, from the harmonic vibrations at Γ and the Born charges", "program": "dft", "known_error": "In our tests of r²SCAN on 200 measured infrared and Raman lines of 41 crystals, half of the frequencies were within 1.6% and nine in ten within 7%, soft ones worst, but no intensity was compared with a measurement."}, "notes": ["By symmetry, the optical modes are 17Ag + 17Eg, seen in Raman spectra alone; and 17Au + 17Eu, seen in infrared spectra alone.", "Only a few kinds of bond are examined in naming a mode's motion, so it may also stretch others.", "The lines are at their harmonic, transverse frequencies. Stability away from Γ wasn't calculated. Intensities are areas, averaged over directions and for a mole of the formula as it's written. A relative one has the largest as 100, and is null where symmetry forbids the line. Brackets give the direction of the field that is absorbed. Only the main shares of the kinetic energy are given.", "The remaining notes are on the crystal's structure and ground state.", "The gap in r²SCAN is typically 20 to 30% too narrow, by our tests."], "structure": {"cell": {"a": 8.901, "c": 22.205}, "sites": [["Cd", "3a", 0, 0, 0], ["Zr", "6c", 0, 0, 0.1479], ["Zr", "6c", 0, 0, 0.3643], ["P", "18f", 0.0113, 0.2936, 0.7463], ["O", "18f", 0.0123, 0.1974, 0.8037], ["O", "18f", 0.0259, 0.202, 0.6909], ["O", "18f", 0.028, 0.208, 0.4133], ["O", "18f", 0.0245, 0.8379, 0.9196]], "relaxed_in": "r²SCAN", "starting_structure": "a calculated one from the Materials Project"}, "values": {"infrared_active_lines": 34, "strongest_line_cm-1": 949, "its_intensity_km_per_mol": 9594, "total_intensity_km_per_mol": 41610, "highest_polar_longitudinal_frequency_cm-1": 1266, "lines": [{"frequency_cm-1": 68, "symmetry": "Eu (⊥ c)", "relative_intensity": 0, "raman_active": false, "kinetic_energy": "Cd 82%"}, {"frequency_cm-1": 71, "symmetry": "Eg", "relative_intensity": null, "raman_active": true, "kinetic_energy": "O 84%", "motion": "turns PO₄ groups"}, {"frequency_cm-1": 75, "symmetry": "Ag", "relative_intensity": null, "raman_active": true, "kinetic_energy": "O 99%", "motion": "turns PO₄ groups"}, {"frequency_cm-1": 91, "symmetry": "Eu (⊥ c)", "relative_intensity": 0, "raman_active": false, "kinetic_energy": "O 83%", "motion": "turns PO₄ groups"}, {"frequency_cm-1": 114, "symmetry": "Eg", "relative_intensity": null, "raman_active": true, "kinetic_energy": "O 50%, Zr 31%, P 19%"}, {"frequency_cm-1": 117, "symmetry": "Au (∥ c)", "relative_intensity": 0, "raman_active": false, "kinetic_energy": "O 55%, Cd 26%"}, {"frequency_cm-1": 117, "symmetry": "Ag", "relative_intensity": null, "raman_active": true, "kinetic_energy": "Zr 47%, O 36%, P 17%"}, {"frequency_cm-1": 130, "symmetry": "Au (∥ c)", "relative_intensity": 0, "raman_active": false, "kinetic_energy": "O 84%", "motion": "turns PO₄ groups"}, {"frequency_cm-1": 137, "symmetry": "Eg", "relative_intensity": null, "raman_active": true, "kinetic_energy": "O 61%, Zr 25%"}, {"frequency_cm-1": 154, "symmetry": "Eu (⊥ c)", "relative_intensity": 2, "raman_active": false, "kinetic_energy": "Zr 50%, O 34%"}, {"frequency_cm-1": 154, "symmetry": "Au (∥ c)", "relative_intensity": 0, "raman_active": false, "kinetic_energy": "O 61%, P 19%", "motion": "shifts PO₄ groups"}, {"frequency_cm-1": 154, "symmetry": "Ag", "relative_intensity": null, "raman_active": true, "kinetic_energy": "O 44%, Zr 36%, P 19%"}, {"frequency_cm-1": 165, "symmetry": "Ag", "relative_intensity": null, "raman_active": true, "kinetic_energy": "O 78%", "motion": "turns PO₄ groups"}, {"frequency_cm-1": 172, "symmetry": "Eg", "relative_intensity": null, "raman_active": true, "kinetic_energy": "O 62%, Zr 22%, P 16%"}, {"frequency_cm-1": 186, "symmetry": "Au (∥ c)", "relative_intensity": 3, "raman_active": false, "kinetic_energy": "O 63%, Cd 26%"}, {"frequency_cm-1": 190, "symmetry": "Eu (⊥ c)", "relative_intensity": 2, "raman_active": false, "kinetic_energy": "O 90%", "motion": "turns PO₄ groups"}, {"frequency_cm-1": 211, "symmetry": "Eg", "relative_intensity": null, "raman_active": true, "kinetic_energy": "O 84%", "motion": "turns PO₄ groups"}, {"frequency_cm-1": 228, "symmetry": "Ag", "relative_intensity": null, "raman_active": true, "kinetic_energy": "O 51%, Zr 44%"}, {"frequency_cm-1": 228, "symmetry": "Au (∥ c)", "relative_intensity": 2, "raman_active": false, "kinetic_energy": "O 74%, Zr 19%", "motion": "turns PO₄ groups"}, {"frequency_cm-1": 229, "symmetry": "Eu (⊥ c)", "relative_intensity": 0, "raman_active": false, "kinetic_energy": "O 72%, Zr 21%"}, {"frequency_cm-1": 239, "symmetry": "Ag", "relative_intensity": null, "raman_active": true, "kinetic_energy": "O 76%, Zr 15%"}, {"frequency_cm-1": 253, "symmetry": "Eu (⊥ c)", "relative_intensity": 3, "raman_active": false, "kinetic_energy": "O 82%"}, {"frequency_cm-1": 255, "symmetry": "Eg", "relative_intensity": null, "raman_active": true, "kinetic_energy": "O 77%, Zr 16%"}, {"frequency_cm-1": 257, "symmetry": "Au (∥ c)", "relative_intensity": 1, "raman_active": false, "kinetic_energy": "O 58%, Zr 27%"}, {"frequency_cm-1": 279, "symmetry": "Eu (⊥ c)", "relative_intensity": 29, "raman_active": false, "kinetic_energy": "O 59%, Zr 35%"}, {"frequency_cm-1": 288, "symmetry": "Ag", "relative_intensity": null, "raman_active": true, "kinetic_energy": "O 64%, Zr 29%"}, {"frequency_cm-1": 292, "symmetry": "Eg", "relative_intensity": null, "raman_active": true, "kinetic_energy": "O 48%, Zr 44%"}, {"frequency_cm-1": 300, "symmetry": "Au (∥ c)", "relative_intensity": 6, "raman_active": false, "kinetic_energy": "Zr 49%, O 42%"}, {"frequency_cm-1": 318, "symmetry": "Eu (⊥ c)", "relative_intensity": 35, "raman_active": false, "kinetic_energy": "O 73%, Zr 21%"}, {"frequency_cm-1": 320, "symmetry": "Au (∥ c)", "relative_intensity": 23, "raman_active": false, "kinetic_energy": "O 69%, Zr 27%"}, {"frequency_cm-1": 327, "symmetry": "Eg", "relative_intensity": null, "raman_active": true, "kinetic_energy": "O 71%, Zr 22%"}, {"frequency_cm-1": 363, "symmetry": "Ag", "relative_intensity": null, "raman_active": true, "kinetic_energy": "O 83%, P 16%"}, {"frequency_cm-1": 374, "symmetry": "Eu (⊥ c)", "relative_intensity": 5, "raman_active": false, "kinetic_energy": "O 98%", "motion": "bends PO₄ groups"}, {"frequency_cm-1": 409, "symmetry": "Eg", "relative_intensity": null, "raman_active": true, "kinetic_energy": "O 93%", "motion": "bends PO₄ groups"}, {"frequency_cm-1": 417, "symmetry": "Eu (⊥ c)", "relative_intensity": 0, "raman_active": false, "kinetic_energy": "O 97%", "motion": "bends PO₄ groups"}, {"frequency_cm-1": 420, "symmetry": "Au (∥ c)", "relative_intensity": 0, "raman_active": false, "kinetic_energy": "O 95%", "motion": "bends PO₄ groups"}, {"frequency_cm-1": 421, "symmetry": "Ag", "relative_intensity": null, "raman_active": true, "kinetic_energy": "O 96%", "motion": "bends PO₄ groups"}, {"frequency_cm-1": 433, "symmetry": "Eg", "relative_intensity": null, "raman_active": true, "kinetic_energy": "O 99%", "motion": "bends PO₄ groups"}, {"frequency_cm-1": 434, "symmetry": "Ag", "relative_intensity": null, "raman_active": true, "kinetic_energy": "O 94%", "motion": "bends PO₄ groups"}, {"frequency_cm-1": 438, "symmetry": "Au (∥ c)", "relative_intensity": 0, "raman_active": false, "kinetic_energy": "O 90%", "motion": "bends PO₄ groups"}, {"frequency_cm-1": 543, "symmetry": "Eu (⊥ c)", "relative_intensity": 2, "raman_active": false, "kinetic_energy": "O 60%, P 38%", "motion": "bends PO₄ groups"}, {"frequency_cm-1": 544, "symmetry": "Eg", "relative_intensity": null, "raman_active": true, "kinetic_energy": "O 60%, P 39%", "motion": "bends PO₄ groups"}, {"frequency_cm-1": 556, "symmetry": "Au (∥ c)", "relative_intensity": 0, "raman_active": false, "kinetic_energy": "O 60%, P 36%", "motion": "bends PO₄ groups"}, {"frequency_cm-1": 561, "symmetry": "Ag", "relative_intensity": null, "raman_active": true, "kinetic_energy": "O 61%, P 38%", "motion": "bends PO₄ groups"}, {"frequency_cm-1": 573, "symmetry": "Au (∥ c)", "relative_intensity": 0, "raman_active": false, "kinetic_energy": "O 57%, P 42%", "motion": "bends PO₄ groups"}, {"frequency_cm-1": 574, "symmetry": "Eu (⊥ c)", "relative_intensity": 0, "raman_active": false, "kinetic_energy": "O 56%, P 39%", "motion": "bends PO₄ groups"}, {"frequency_cm-1": 584, "symmetry": "Ag", "relative_intensity": null, "raman_active": true, "kinetic_energy": "O 60%, P 32%", "motion": "bends PO₄ groups"}, {"frequency_cm-1": 589, "symmetry": "Eg", "relative_intensity": null, "raman_active": true, "kinetic_energy": "O 63%, P 31%", "motion": "bends PO₄ groups"}, {"frequency_cm-1": 629, "symmetry": "Au (∥ c)", "relative_intensity": 9, "raman_active": false, "kinetic_energy": "O 59%, P 40%", "motion": "bends PO₄ groups"}, {"frequency_cm-1": 634, "symmetry": "Eg", "relative_intensity": null, "raman_active": true, "kinetic_energy": "O 65%, P 32%", "motion": "bends PO₄ groups"}, {"frequency_cm-1": 648, "symmetry": "Eu (⊥ c)", "relative_intensity": 0, "raman_active": false, "kinetic_energy": "O 67%, P 28%", "motion": "bends PO₄ groups"}, {"frequency_cm-1": 664, "symmetry": "Ag", "relative_intensity": null, "raman_active": true, "kinetic_energy": "O 70%, P 24%", "motion": "bends PO₄ groups"}, {"frequency_cm-1": 949, "symmetry": "Eu (⊥ c)", "relative_intensity": 100, "raman_active": false, "kinetic_energy": "O 63%, P 37%", "motion": "stretches P–O antisymmetrically"}, {"frequency_cm-1": 950, "symmetry": "Eg", "relative_intensity": null, "raman_active": true, "kinetic_energy": "O 64%, P 36%", "motion": "stretches P–O antisymmetrically"}, {"frequency_cm-1": 1003, "symmetry": "Au (∥ c)", "relative_intensity": 38, "raman_active": false, "kinetic_energy": "O 70%, P 30%", "motion": "stretches P–O antisymmetrically"}, {"frequency_cm-1": 1004, "symmetry": "Eu (⊥ c)", "relative_intensity": 31, "raman_active": false, "kinetic_energy": "O 67%, P 32%", "motion": "stretches P–O antisymmetrically"}, {"frequency_cm-1": 1007, "symmetry": "Eg", "relative_intensity": null, "raman_active": true, "kinetic_energy": "O 66%, P 34%", "motion": "stretches P–O antisymmetrically"}, {"frequency_cm-1": 1009, "symmetry": "Ag", "relative_intensity": null, "raman_active": true, "kinetic_energy": "O 64%, P 36%", "motion": "stretches P–O antisymmetrically"}, {"frequency_cm-1": 1060, "symmetry": "Eu (⊥ c)", "relative_intensity": 65, "raman_active": false, "kinetic_energy": "O 82%, P 18%", "motion": "stretches P–O"}, {"frequency_cm-1": 1060, "symmetry": "Eg", "relative_intensity": null, "raman_active": true, "kinetic_energy": "O 80%, P 19%", "motion": "stretches P–O"}, {"frequency_cm-1": 1062, "symmetry": "Au (∥ c)", "relative_intensity": 22, "raman_active": false, "kinetic_energy": "O 89%", "motion": "stretches P–O"}, {"frequency_cm-1": 1073, "symmetry": "Ag", "relative_intensity": null, "raman_active": true, "kinetic_energy": "O 80%, P 20%", "motion": "stretches P–O"}, {"frequency_cm-1": 1079, "symmetry": "Ag", "relative_intensity": null, "raman_active": true, "kinetic_energy": "O 75%, P 25%", "motion": "stretches P–O"}, {"frequency_cm-1": 1081, "symmetry": "Eg", "relative_intensity": null, "raman_active": true, "kinetic_energy": "O 72%, P 27%", "motion": "stretches P–O antisymmetrically"}, {"frequency_cm-1": 1082, "symmetry": "Eu (⊥ c)", "relative_intensity": 29, "raman_active": false, "kinetic_energy": "O 70%, P 29%", "motion": "stretches P–O antisymmetrically"}, {"frequency_cm-1": 1151, "symmetry": "Au (∥ c)", "relative_intensity": 20, "raman_active": false, "kinetic_energy": "O 71%, P 29%", "motion": "stretches P–O antisymmetrically"}, {"frequency_cm-1": 1215, "symmetry": "Ag", "relative_intensity": null, "raman_active": true, "kinetic_energy": "O 67%, P 33%", "motion": "stretches P–O antisymmetrically"}, {"frequency_cm-1": 1248, "symmetry": "Au (∥ c)", "relative_intensity": 4, "raman_active": false, "kinetic_energy": "O 66%, P 34%", "motion": "stretches P–O antisymmetrically"}]}, "ground_state": {"method": "r²SCAN", "program": "dft", "energy_above_hull_meV_per_atom": 0, "magnetic_order": "none"}, "notes_on_the_results": {"notes": ["The Born charges, as means over directions and each element's atoms, are 2.54 for Cd, 5.49 for Zr, 4.30 for P and −2.10 for O. A line's dipole needn't follow from the mean Born charges, since their principal values run from −4.19 to −0.99 for O."]}, "run_times": {"this_property": ["r²SCAN DFPT Γ-point phonons, permittivity and Born charges with their ground state (35 atoms, 25 k-points, further k-points of its own for the field's response): 51 s on 16 vCPUs (AMD EPYC)."]}}